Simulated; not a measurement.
{"formula": "BaPaO3", "space_group": "Pm-3m", "property": "Bader charges", "method": {"name": "r²SCAN, with Bader's analysis of the density", "program": "our DFT code", "known_error": "In our tests on over 100 crystals, our DFT code's and VASP's mean charges of an element differed by 0.01 e in the median, and by about 0.3 e at most, in perchlorates, where our DFT code's match a calculation with all the electrons."}, "notes": ["A Bader charge is not an oxidation state: in a salt it's usually smaller, and in an alloy it also counts how the atoms share the space.", "Our own script averages the atoms' charges, and gives any maximum of the density on a bond between two like atoms of a non-metal or metalloid to those atoms.", "The values leave out spin–orbit coupling.", "The remaining notes are on the crystal's structure and ground state.", "A real form can lie above another if it is made at high pressure or temperature. DFT can also misrank two forms, as r²SCAN puts rutile above anatase, and hcp Co above bcc.", "Few compounds of Pa have been made, so a missing competing phase is likelier than usual.", "A partly filled 5f shell has several states in r²SCAN, and a calculation can end in one that is up to 0.1 eV per atom above the lowest, with another gap and another ranking of the magnetic orders.", "r²SCAN puts the filled 5f levels of protactinium too high and the empty ones too low, so the real gap may be much wider than r²SCAN's, as it was by 1.5 to 2 eV in our tests of three dioxides.", "The ground state's two gaps alone don't show whether spin–orbit coupling has inverted the bands.", "With spin–orbit coupling a gap in r²SCAN is usually too narrow, unless the bands are inverted, so it needn't be nearer the real one than the gap without.", "r²SCAN can choose the wrong magnetic order, or give one to a crystal that really has none."], "caution": "The crystal's structure or ground state is in some doubt; see the notes after the results.", "structure": {"cell": {"a": 4.49}, "sites": [["Ba", "1a", 0, 0, 0], ["Pa", "1b", 0.5, 0.5, 0.5], ["O", "3c", 0, 0.5, 0.5]], "relaxed_in": "r²SCAN", "starting_structure": "a calculated one from the Materials Project"}, "values": {"mean_charges_e": {"Ba": 1.57, "Pa": 2.59, "O": -1.39}, "mean_basin_volumes_Å3": {"Ba": 26.2, "Pa": 16.8, "O": 15.8}}, "ground_state": {"method": "r²SCAN", "program": "our DFT code", "energy_above_hull_meV_per_atom": 57, "magnetic_order": "antiferromagnetic"}, "notes_on_the_results": {"notes": ["The remaining notes are on the crystal's structure and ground state.", "The crystal lies 57 meV per atom above another structure of this formula, one built by analogy with a form of BaUO₃, in space group Pnma.", "The ground state's moments on protactinium are the spins alone, without the orbital moments that spin–orbit coupling brings. The real moments on protactinium, and their order, may be quite different, or they may vanish."]}, "run_times": {"this_property": ["Our DFT code, r²SCAN single point with Bader charges (10 atoms, 6×6×6 k-mesh, spin-polarised): 14 s on 4 vCPUs (AMD EPYC)."]}}